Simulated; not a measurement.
{"formula": "EuPd3B", "space_group": "Pm-3m", "property": "Mössbauer parameters", "of": {"nucleus": "151Eu"}, "method": {"name": "r²SCAN", "program": "dft", "known_error": "In our tests its isomer shifts missed 26 measured ones by 1.3 mm/s on average, of a range of 14."}, "notes": ["The parameters are for atoms at rest. Velocities are for the γ ray of 21.54 keV.", "The isomer shift is against EuF₃, from the density at the nucleus by a straight line that is fitted to the measured shifts of 26 sites. It spreads the shifts of Eu(II) about half as widely again as they are measured. For Eu(III) it has held only in oxides and a fluoride. Beside Cl and Br, r²SCAN left that ion partly divalent, and its shift 4 mm/s too low.", "In a metal, Eu that is really trivalent or of intermediate valence can come out too nearly divalent, with a shift that is several mm/s too low.", "The remaining notes are on the crystal's structure and ground state.", "A real form can lie above another if it is made at high pressure or temperature. DFT can also misrank two forms, as r²SCAN puts rutile above anatase, and hcp Co above bcc.", "r²SCAN puts Eu's filled 4f levels too high, which narrows the gap of a compound of divalent Eu or closes it, and its volume can be 5% too small. It also binds trivalent Eu too weakly, by about 0.6 eV for each Eu atom beyond its usual error, in our test against measurement.", "r²SCAN can choose the wrong magnetic order in a metal."], "values": {"sites": {"Eu": {"isomer_shift_mm_per_s": -5.0, "quadrupole_coupling_mm_per_s": 0}}}, "structure": {"cell": {"a": 4.337}, "sites": [["Eu", "1a", 0, 0, 0], ["Pd", "3c", 0, 0.5, 0.5], ["B", "1b", 0.5, 0.5, 0.5]], "relaxed_in": "r²SCAN", "starting_structure": "a calculated one from the Materials Project"}, "ground_state": {"method": "r²SCAN", "program": "dft", "energy_above_hull_meV_per_atom": 134, "magnetic_order": "antiferromagnetic"}, "notes_on_the_results": {"notes": ["No hyperfine field is given, since in our tests at Eu and Gd its contact part was 3 to 8 times the whole measured field.", "The remaining notes are on the crystal's structure and ground state.", "Another structure of this formula, one from OQMD in space group P4mm, lies 74 meV per atom below the crystal."]}, "run_times": {"this_property": ["r²SCAN single point with electric field gradients, 2 runs (10 atoms, spin-polarised): 57 s (1,152 k-points) and 81 s (2,420 k-points) on 16 vCPUs (AMD EPYC)."]}}